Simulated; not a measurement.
{"formula": "Y3RhPtIn3Ge", "space_group": "P-6", "property": "optical response and colour of a metal", "method": {"name": "r²SCAN", "program": "dft", "known_error": "In our tests on 21 metals, its reflectance near 633 nm missed the measured one by 4 percentage points in the median, but by 19 to 28 in copper, TiN and AuAl₂, and in an earlier test by 38 in VN."}, "notes": ["The spectrum is that of independent particles, without local fields or spin–orbit coupling. The free electrons' damping isn't calculated, but taken as 0.1 eV. The transitions between bands are smeared by 0.1 eV, and their lifetimes, which would smooth peaks and dips, are left out.", "A reflectance is a flat surface's at normal incidence, and the colour is that of its mirror reflection in daylight. They and ε are means over polarisations. The film is free-standing and has that mean ε, and the sunlight is AM1.5G. The sphere is far smaller than the wavelength, and a value for a range is a mean over photon energy. The dip is the lowest clear local minimum from 390 to 750 nm, and its place is only rough.", "The lowest plasmon is taken as the first energy at which ε₁ rises through zero with an ε₂ under 2, or under 5 if that zero is sharp. The strongest peak of energy loss can lie far higher. Over 8 eV ε₁ often grazes zero, so the plasmon can be many eV wide, and another zero could have counted. Its energy hasn't been tested against measurement."], "structure": {"cell": {"a": 7.447, "c": 4.086}, "sites": [["Y", "3j", 0.0057, 0.412, 0], ["Rh", "1a", 0, 0, 0], ["Pt", "1d", "1/3", "2/3", 0.5], ["In", "3k", 0.0098, 0.7566, 0.5], ["Ge", "1f", "2/3", "1/3", 0.5]], "relaxed_in": "r²SCAN", "starting_structure": "a calculated one from the Open Quantum Materials Database"}, "values": {"unscreened_plasma_energy_of_free_electrons_eV": 3.17, "least_unscreened_plasma_energy_over_polarisations_eV": 2.45, "polarisation_of_plasmon_and_onset": "along c", "lowest_plasmon_eV": 13.69, "interband_onset_eV": null, "reflectance_percent": {"450 nm": 48, "550 nm": 49, "633 nm": 53, "650 nm": 53}, "permittivity_at_633_nm": {"ε1": 3.6, "ε2": 22}, "dip_in_reflectance": {"wavelength_nm": 420, "reflectance_percent": 44}, "interband_ε2": {"0.5 eV": 24, "0.75 eV": 23, "1 eV": 24, "1.25 eV": 19, "1.5 eV": 24, "2 eV": 21, "3 eV": 14, "5 eV": 8.1}, "colour_CIELAB": {"L*": 76, "a*": 1, "b*": 2, "C*": 3}, "sunlight_absorbed_by_an_opaque_piece_percent": 48, "daylight_through_a_10_nm_film_percent": 24, "width_of_hyperbolic_range_eV": 0.0, "absorption_of_a_small_sphere_in_water_um2_per_um3": {"400 to 700 nm": 14, "700 to 1350 nm": 4.6}, "mean_interband_ε2_from_800_to_2500_nm": 22}, "ground_state": {"method": "r²SCAN", "program": "dft", "energy_above_hull_meV_per_atom": 0, "magnetic_order": "none"}, "notes_on_the_results": {"notes": ["The free electrons' plasma energy is 3.17 eV (2.5 across c and 4.2 along c). The plasmon is given for light polarised along c, where the crystal conducts best. That polarisation's ε₁ first rises through zero at 0.89 eV, but with an ε₂ of 12 that is too damped to count as a plasmon. The lowest zero that is sharp, or has little loss, is the plasmon at 13.69 eV.", "Up to 8 eV, the mean ε₂ of the transitions between bands has local peaks of 27 at 0.9 eV and 25 at 1.6 eV. For light polarised along c, the ε₂ of the transitions between bands is already over 1 at 0.3 eV, the lowest energy that is looked at, so no onset is given. A clear window, in which it stays under 1 just above the plasmon, is looked for only where the plasmon lies under 5 eV.", "The absorption of a small sphere of it in water has no strong, clear peak between 0.5 and 5 eV, but rises to 65 μm² per μm³ by 5 eV. The sphere's plasmon needs ε₁ near −3.5 and a small ε₂.", "From 0.41 eV to 0.88 eV, ε₁ is negative for one polarisation and positive for another, and that is the widest of several such stretches. But to count as hyperbolic it has to be larger in size than ε₂ in both, and no such range is 0.05 eV wide. Within that stretch it comes nearest at 0.72 eV, where ε is 20 + 31i across c and −13 + 12i along c."]}, "run_times": {"this_property": ["r²SCAN single point with independent-particle optics (9 atoms, 396 k-points, 81 empty bands): 88 min on 4 vCPUs (AMD EPYC)."]}}